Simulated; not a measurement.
{"step": "CH2OH* → CH2* + OH*", "face": "HfN(100)", "about": "Part of a network of reactions for the thermal atomic layer deposition of HfN on itself. The slab was cut from the crystal at rev-vdW-DF2's lattice (a = 4.529 Å), and is 6.9 Å thick, with its lowest 50% of atoms held and Hf and N outermost. In rev-vdW-DF2 it had the lowest surface energy of 6 endings with the film's own formula, of 6 low-index faces that aren't polar, each in its smallest cell. In rev-vdW-DF2's tests of this slab with Cl, CO and an adatom, a finer k-mesh than the energies' moved an energy of adsorption by up to 0.02 eV (1.1%), a wider cell (where the site was the same) by 0.01 eV (0.6%), and more held layers by 0.07 eV (3.0%), where the percentages are of those energies' mean size. Its low work function can bring the program's warning of density in the vacuum, but 7.5 Å more vacuum moved the energies of NH₃, NH₂ and Br by at most 0.001 eV (0.1% of their binding). Vibrations are taken on a rigid slab, so by the reduced mass the stretch of a bond to one of its N, other than H's, can be a quarter or more too low.", "method": "Plane-wave PAW DFT in our DFT code. rev-vdW-DF2 made the structures and vibrations, from starts that learned potentials proposed, and r²SCAN+rVV10, optB88-vdW and RPBE are single points on those structures. optB88-vdW is close kin to rev-vdW-DF2, so their agreement shows little, and RPBE has no dispersion, so it binds large fragments too weakly. A star marks what is adsorbed. Each fragment is alone in its cell on a clean face, where a film that grows is crowded and rough. Energies are electronic, with no zero-point energy unless they say so. The slab is Hf40N40, with its lowest 40 atoms held, in a cell of 1.03 nm² by 22.5 Å, with a dipole correction. Its k-mesh is 2×2 shifted for structures and 3×3 for energies, which are extrapolated from a Gaussian smearing of 0.2 eV. Each energy had a search for lower electronic states. rev-vdW-DF2's also tested for a magnet, and the other methods have spin only where it found one. Wavenumbers are with the slab held still, so by the reduced mass the stretch of a bond to one of its atoms is too low, by up to about half where that atom is much the lighter. Reactants and products are each at their lowest found, and apart, from runs that aren't among those timed here. Atoms count as bonded within 1.22 times the sum of their covalent radii plus 0.1 Å, and hollows of different stacking aren't told apart.", "search": "The learned potential PET-MAD began 18 scans and 40 guesses with the bonds half made, and refined the lowest, which it also tried at 24 other places. Another learned potential climbed from 32 copies of the lowest tops. DFT tried 1 of the lowest paths, and a lower one may exist. Moves between sites and conformers are taken to be faster than the step. One calculator jumped between all these structures, which is the likely cause of any warning on its trajectory's energy.", "known_errors": ["Against 15 barriers of small molecules on Ru, Rh, Ir and NiAl, derived from measurements (three are those of functionals that match molecular beams, one of them RPBE), the mean absolute error was 0.41 eV (46% of the mean size) in rev-vdW-DF2, 0.50 (55%) in r²SCAN+rVV10, 0.35 (39%) in optB88-vdW and 0.16 (18%) in RPBE. On average rev-vdW-DF2 put the 7 from the gas 0.56 eV (77%) too low, the 5 splittings on the surface 0.29 eV (31%) too low and the 3 recombinations 0.28 eV (22%) too high. In rev-vdW-DF2, 29 differences between them of over 0.2 eV (0.87 on average) were 58% off, and 86% had the right sign. So rev-vdW-DF2 missed our pass mark (0.2 eV and 25%, with differences under 50% off and 85% right in sign). RPBE met it. Trends between faces are barely tested. No measured case had a halogen, a precursor or a large ligand, or was on Mo or a silicide.", "A random 162 steps were searched again on PET-MAD alone, about three times as hard and from another seed. In rev-vdW-DF2 its top was over 0.1 eV lower (about 14% of a typical barrier) in 24, and that much higher in 11. Only 10 of the lower ones were converged saddles that lead to the products, and those were at most 0.5 eV lower.", "As a test of the program alone, VASP made r²SCAN+rVV10 single points on the same structures for 1099 steps of smaller fragments without spin. Its barriers differed from our DFT code's by a mean 0.004 eV (0.6% of their mean size), and by at most 0.03."], "outcome": "The top is a saddle that was converged on DFT's forces, with a negative curvature along its mode. DFT relaxations from its two sides gave the structures before and after it. Those could stop at 0.05 eV/Å, so either may be a shelf and no true minimum.", "top_above_the_reactants_eV": {"rev-vdW-DF2": 0.49, "r²SCAN+rVV10": 0.51, "optB88-vdW": 0.42, "RPBE": 0.44, "range": "0.09 eV, 19% of their mean size (0.09 eV without RPBE)"}, "reaction_energy_eV": {"rev-vdW-DF2": -1.08, "r²SCAN+rVV10": -1.42, "optB88-vdW": -1.21, "RPBE": -1.24, "range": "0.34 eV, 27% of their mean size (0.34 eV without RPBE)", "signs": "agree"}, "rates": {"about": "By transition-state theory, at kT/h over the highest in free energy of the top and the two sides, with no tunnelling, diffusion or count of equivalent paths. Where two fragments meet, a constant is per site, and is to be multiplied by both coverages. The adsorbate's atoms vibrate harmonically on a rigid slab, with imaginary modes and those under 50 cm⁻¹ raised to that, which understates the entropy of what is loosely bound.", "°C": [200, 300, 400], "forward": {"rev-vdW-DF2_zero_point_change_to_the_top_eV": -0.1, "rev-vdW-DF2_prefactor_over_the_top_at_300_°C_per_s": "9.7e+12", "log10_rate_constant_per_s": {"rev-vdW-DF2": [8.8, 9.6, 10.2], "r²SCAN+rVV10": [8.6, 9.4, 10.0], "optB88-vdW": [9.5, 10.2, 10.7], "RPBE": [9.2, 10.0, 10.5], "range": [0.9, 0.8, 0.7], "range_without_RPBE": [0.9, 0.8, 0.7]}}, "backward": {"rev-vdW-DF2_zero_point_change_to_the_top_eV": 0.03, "rev-vdW-DF2_prefactor_over_the_top_at_300_°C_per_s": "2.6e+12", "log10_rate_constant_per_s": {"rev-vdW-DF2": [-4.6, -1.7, 0.4], "r²SCAN+rVV10": [-8.4, -4.8, -2.2], "optB88-vdW": [-5.2, -2.2, 0.0], "RPBE": [-5.8, -2.7, -0.4], "range": [3.8, 3.1, 2.6], "range_without_RPBE": [3.8, 3.1, 2.6]}}}, "in_rev-vdW-DF2": {"apart": {"CH2OH*": "C to 1 Hf; O to 1 Hf", "CH2*": "C to 2 Hf", "OH*": "O to 1 Hf"}, "along_the_path": {"before": {"eV_against_the_top_on_the_structures_mesh": -0.48, "parting_C1–O4_Å": 1.52, "bonded": "C to 1 Hf; O to 1 Hf"}, "top": {"eV_against_the_top_on_the_structures_mesh": 0.0, "parting_C1–O4_Å": 2.03, "bonded": "C to 1 Hf; O to 1 Hf"}, "after": {"eV_against_the_top_on_the_structures_mesh": -1.33, "parting_C1–O4_Å": 3.44, "bonded": "C to 2 Hf; O to 2 Hf"}}, "at_the_top": {"bonds_to_the_slab_Å": {"C1–Hf(s)": [2.27], "O4–Hf(s)": [2.12]}, "own_bonds_Å": {"C1–H2": 1.1, "C1–H3": 1.1, "O4–H5": 0.97}, "bader_charge_e": -0.93, "bader_charges_e": {"C1": -0.34, "H2": 0.0, "H3": -0.02, "O4": -1.1, "H5": 0.53}, "work_function_eV": {"clean": 2.87, "with_it": 2.98}, "d_band_centre_of_the_bonded_atoms_when_clean_eV": 1.44, "largest_move_of_a_slab_atom_Å": 0.21, "wavenumbers_cm-1": "414i 124 143 149 320 401 443 476 674 754 939 1332 2937 3014 3673", "structure_Å": "C1 0.00 0.00 2.23; H2 0.82 0.29 2.91; H3 -0.86 -0.32 2.85; O4 0.74 -1.88 2.12; H5 0.27 -2.39 2.80; Hf(s) -0.21 0.66 0.07; Hf(s) 0.80 -2.37 0.06"}}, "run_times": ["a search for a fragment's poses with the learned potential PET-MAD (85 atoms): 174 s on 16 vCPUs (AMD EPYC).", "a search for a step's saddles with the learned potential PET-MAD (85 atoms): 759 s on 16 vCPUs (AMD EPYC).", "rev-vdW-DF2 search for a saddle and its ends in our DFT code, with the learned potential PET-MAD choosing the steps (85 atoms): 547 s on 16 vCPUs (Intel Xeon).", "rev-vdW-DF2 relaxation of a slab in our DFT code (80 atoms): 41 s on 16 vCPUs (AMD EPYC).", "rev-vdW-DF2 single point on a slab in our DFT code, with a search for lower electronic states, 3 runs (80 to 85 atoms): 29 to 697 s each on 16 vCPUs (AMD EPYC).", "r²SCAN+rVV10 single point on a slab in our DFT code, with a search for lower electronic states, 2 runs (80 to 85 atoms): 203 to 399 s each on 16 vCPUs (AMD EPYC, Intel Xeon).", "optB88-vdW single point on a slab in our DFT code, with a search for lower electronic states, 2 runs (80 to 85 atoms): 66 to 164 s each on 16 vCPUs (AMD EPYC, Intel Xeon).", "RPBE single point on a slab in our DFT code, with a search for lower electronic states, 2 runs (80 to 85 atoms): 51 to 54 s each on 16 vCPUs (AMD EPYC).", "searches for saddles and their ends with a learned potential, and not DFT (85 atoms): 25 s on one shared H100.", "rev-vdW-DF2 force constants of an adsorbate by finite differences in our DFT code (85 atoms): 507 s on 16 vCPUs (AMD EPYC)."]}